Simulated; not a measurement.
{"formula": "SiC", "space_group": "P3m1", "property": "piezoelectric response", "method": {"name": "r²SCAN, from the Berry phases and stresses of strained cells, the Born charges and the vibrations at Γ, at 0 K", "program": "our DFT code", "known_error": "In our tests of r²SCAN on three crystals like wurtzite, d₃₃ was 2 to 20% from the measured one, and a soft crystal's coefficients, or those whose electrons' and atoms' parts largely cancel, can be much further off."}, "notes": ["The coefficients are the independent ones of one domain, in Voigt's notation, with x along a and y in the plane of a and b. e is for a held strain, and d for a free crystal.", "The remaining notes are on the crystal's structure and ground state.", "The gap in r²SCAN is typically 20 to 30% too narrow, by our tests."], "caution": "Some of these results are doubtful; see the notes after them.", "structure": {"cell": {"a": 3.078, "c": 25.182}, "sites": [["Si", "1a", 0, 0, 0], ["Si", "1a", 0, 0, 0.2001], ["Si", "1a", 0, 0, 0.4001], ["Si", "1a", 0, 0, 0.6002], ["Si", "1b", "1/3", "2/3", 0.1001], ["Si", "1b", "1/3", "2/3", 0.5002], ["Si", "1b", "1/3", "2/3", 0.8001], ["Si", "1c", "2/3", "1/3", 0.3001], ["Si", "1c", "2/3", "1/3", 0.7], ["Si", "1c", "2/3", "1/3", 0.9001], ["C", "1a", 0, 0, 0.075], ["C", "1a", 0, 0, 0.275], ["C", "1a", 0, 0, 0.4751], ["C", "1a", 0, 0, 0.6752], ["C", "1b", "1/3", "2/3", 0.1753], ["C", "1b", "1/3", "2/3", 0.5754], ["C", "1b", "1/3", "2/3", 0.8753], ["C", "1c", "2/3", "1/3", 0.3753], ["C", "1c", "2/3", "1/3", 0.775], ["C", "1c", "2/3", "1/3", 0.9751]], "relaxed_in": "r²SCAN", "starting_structure": "a measured one from the Crystallography Open Database"}, "values": {"largest_longitudinal_e_C_per_m2": 0.07, "largest_longitudinal_d_pC_per_N": 0.1, "largest_shear_d_pC_per_N": 0.1, "size_of_hydrostatic_d_pC_per_N": 0.1, "largest_longitudinal_g_mV_m_per_N": 1.5, "largest_thickness_coupling_k2_percent": 0.0, "largest_shear_thickness_coupling_k2_percent": 0.0, "largest_clamped_film_e31f_C_per_m2": 0.03, "largest_harvesting_figure_GPa": 0.0, "e_C_per_m2": {"e15": 0.02, "e22": 0.0, "e31": -0.02, "e33": 0.07}, "d_pC_per_N": {"d15": 0.1, "d22": 0.0, "d31": 0.0, "d33": 0.1}, "elastic_constants_GPa": {"C11": 525, "C12": 110, "C13": 51.6, "C33": 576, "C44": 173, "C14": -0.1}}, "ground_state": {"method": "r²SCAN", "program": "our DFT code", "energy_above_hull_meV_per_atom": 0, "magnetic_order": "none"}, "notes_on_the_results": {"notes": ["The longitudinal e is largest in size along c, at +0.07 C/m². Of that, −0.93 comes from the electrons with the atoms held, and +1.00 from the atoms' shifts, which follow the vibration at 788 cm⁻¹ (70% C and 30% Si, by kinetic energy).", "A plate's most nearly longitudinal thickness vibration has a coupling k² of under 0.1%, however the plate is cut. A shear thickness vibration's k² is under 0.1% in any cut.", "In a film that its substrate holds in the plane, the transverse coefficient e₃₁,f, which is the charge on its faces for a stretch in the plane, is up to 0.03 C/m² in size, with the film's normal along c. The harvesting figure e₃₁,f²/ε is under 0.1 GPa.", "In size, the largest longitudinal d is 0.1 pC/N, along c. The largest voltage coefficient g of a plate with electrodes on its faces, which is d over the free crystal's permittivity, both along its normal, is 1.5 mV m/N, along c. The largest shear coefficient of any cut is 0.1 pC/N in size, with the field along any direction 53° from c, and the shear in a plane that contains the field. The hydrostatic coefficient, which is the polarisation that an equal pressure on all sides gives, is 0.1 pC/N in size. For a field along the polar axis, in whichever sense gives the larger result, the least of the three principal strain coefficients is 0.0 pC/N. That is no further from zero than its error of 0.8 pC/N, so its sign isn't settled.", "No total e here reaches 0.1 C/m², and two programs' values can differ by 0.02 C/m², so e and the figures that follow from it are rough.", "The remaining notes are on the crystal's structure and ground state.", "Another structure of this formula is level with the crystal within the error of its estimate. The estimate rests on a stored DFT result in VASP's r²SCAN, shifted by a fit to the scale of our DFT code's r²SCAN. Only the shift depends on a structure that a learned potential relaxed."]}, "run_times": {"this_property": ["Our DFT code, r²SCAN DFPT Γ-point phonons, permittivity and Born charges with their ground state (20 atoms, 64 k-points, further k-points of its own for the field's response): 5 s on one H100 GPU.", "Our DFT code, r²SCAN single point with Berry-phase polarisation, 5 runs (20 atoms, 64 k-points): 8 to 21 s each on 4 vCPUs, summing to 73 s.", "Together these used 4.9 vCPU-minutes and 5 s of an H100."]}}